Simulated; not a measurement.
{"formula": "Y5Cu2In", "space_group": "I4/mcm", "property": "magnetic ground state among collinear orders", "method": {"name": "r²SCAN", "program": "dft", "known_error": "On metals with no moment on V to Ni or in an f shell in our tests, it told rightly whether a magnet has a net moment or is an antiferromagnet in 4 of 7, gave moments to 7 of 18 that have no magnetic order, and made weak magnets' moments several times too large. Its competing phases and elements may have used any of our builds. Put on one zero, their energies agreed within 0.13 meV per atom in nine of ten, but about one magnetic run in fifty ended in another state."}, "notes": ["The moments are spins alone, and a site's is that within a sphere whose radius is about 0.4 of its atom's shortest bond.", "A label such as Y1 counts that element's sites, in the structure's order.", "The polarisation is averaged over about 0.1 eV."], "caution": "Some of these results are doubtful; see the notes after them.", "structure": {"cell": {"a": 7.885, "c": 13.231}, "sites": [["Y", "4c", 0, 0, 0], ["Y", "16l", 0.1589, 0.6589, 0.14], ["Cu", "8h", 0.3744, 0.8744, 0], ["In", "4a", 0, 0, 0.25]], "relaxed_in": "r²SCAN", "starting_structure": "a calculated one from the Alexandria database"}, "values": {"magnetic_order": "ferromagnetic", "kind_of_order_is_decided_in_this_method": false, "net_moment_μB_per_formula_unit": 1.79, "magnetisation_T": 0.1, "site_moments_μB": {"Y1": 0.13, "Y2": 0.11, "Cu": 0.04, "In": 0.05}, "spin_polarisation_at_fermi_level_percent": 9, "list_of_orders": [{"order": "parallel spins", "energy_meV_per_magnetic_atom": 0}, {"order": "no moments", "energy_meV_per_magnetic_atom": 8.0}]}, "ground_state": {"method": "r²SCAN", "program": "dft", "energy_above_hull_meV_per_atom": 27}, "notes_on_the_results": {"notes": ["By their coarse meshes of k-points, the list's energies can be several meV off.", "The magnetic order is undecided, since the lowest states are too close to rank with confidence. One of them has a net moment of 0.8 μB per formula unit, and the values are for another. DFT often gives a metal weak moments that the real one lacks, so this one's may not be real.", "This is the lowest state found from seven collinear starts. The list's distances and energies, per Y, are from rougher runs with fewer k-points, on the structure relaxed from parallel spins. With the two compared states relaxed and with the full k-points, the best other state lies 5.8 meV per Y higher."]}}